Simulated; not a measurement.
{"formula": "C4H7GaO8", "space_group": "Ibam", "property": "band gap", "method": {"name": "HSE06, without phonons or spin–orbit coupling, but for the values that name the coupling", "program": "dft"}, "notes": ["Coordinates of k are in the reciprocal axes of the conventional cell."], "structure": {"cell": {"a": 8.543, "b": 10.791, "c": 15.995}, "sites": [["Ga", "8h", 0, 0, 0.0908], ["H", "8j", 0.2101, 0.11, 0], ["H", "16k", 0.1003, 0.2859, 0.4531], ["H", "16k", 0.1221, 0.4411, 0.3151], ["H", "16k", 0.1484, 0.1735, 0.1754], ["C", "16k", 0.2299, 0.4896, 0.2976], ["C", "16k", 0.2364, 0.384, 0.16], ["O", "8j", 0.1067, 0.6572, 0], ["O", "8j", 0.0983, 0.0842, 0], ["O", "16k", 0.1362, 0.0785, 0.1781], ["O", "16k", 0.1323, 0.3088, 0.1785], ["O", "16k", 0.149, 0.1367, 0.3889]], "relaxed_in": "r²SCAN+rVV10", "starting_structure": "a measured one from the Crystallography Open Database"}, "values": {"band_gap_eV": 6.43, "gap_type": "indirect", "valence_top_at": "zone-boundary point k = (0, 0, 1)", "conduction_bottom_at": "Γ", "least_direct_gap_eV": 6.5, "least_direct_gap_at": "zone-boundary point k = (0, 0, 1)", "band_gap_with_spin_orbit_eV": 6.43}, "ground_state": {"method": "r²SCAN+rVV10", "program": "dft", "energy_above_hull_meV_per_atom": 104, "band_gap_eV": 5.13, "magnetic_order": "none"}, "notes_on_the_results": {"notes": ["Spin–orbit coupling doesn't change the gap in r²SCAN on this structure, and so is taken not to change HSE06's."], "on_the_method": {"known_error": "In our tests on 19 crystals other than halides to which it gave over 6 eV, HSE06 missed the measured gap, mostly an edge of absorption, by 0.65 eV on average, and was usually too narrow."}}, "run_times": {"this_property": ["HSE06 single point with band energies (80 atoms, 16 k-points, bands at 4 k-points): 60 s on 32 vCPUs (AMD EPYC).", "r²SCAN single point, 2 runs (80 atoms): 9 s (16 k-points) and 19 s (72 k-points) on 16 vCPUs (AMD EPYC).", "r²SCAN single point with band energies, 2 runs (80 atoms, 16 k-points): 12 s (bands at 18 k-points) and 21 s (bands at 37 k-points) on 16 vCPUs (AMD EPYC).", "r²SCAN+SOC single point with band energies (80 atoms, 16 k-points, with a search for the band edges over many further k-points): 52 s on 16 vCPUs (AMD EPYC).", "Together these used 62 vCPU-minutes.", "Of these, the runs added for a study of the band edges with spin–orbit coupling (methods run: r²SCAN, r²SCAN+SOC) used 30 vCPU-minutes.", "A calculation may also rest on runs that weren't added for it."]}}